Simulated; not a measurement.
{"formula": "Sc2Fe2In", "space_group": "C2/m", "property": "magnetic ground state among collinear orders", "method": {"name": "r²SCAN", "program": "dft", "known_error": "On metals of V to Ni other than oxides and halides in our tests, it told rightly whether a magnet has a net moment or is an antiferromagnet in 82 of 96, made strong magnets' net moments 14% too large on average, and gave moments to 13 of 22 that have no magnetic order. Its competing phases and elements may have used any of our builds. Put on one zero, their energies agreed within 0.13 meV per atom in nine of ten, but about one magnetic run in fifty ended in another state."}, "notes": ["The moments are spins alone, and a site's is that within a sphere whose radius is about 0.4 of its atom's shortest bond.", "r²SCAN puts the magnetic metals Cr, Fe and Co too low in energy beside many of their compounds, so one that has been made can seem unstable, most of all where that element is among its competing phases.", "Plain r²SCAN's moments in the antiferromagnetic metals that we tested were about right where the measured ones are large, but 1 to 2 μB too high where those are about 2 μB or less. Plain r²SCAN also gives moments, small or large, to many metals that have no magnetic order."], "caution": "Some of these results are doubtful; see the notes after them.", "structure": {"cell": {"a": 8.071, "b": 4.609, "c": 5.443, "beta": 119.2}, "sites": [["Sc", "4i", 0.2196, 0, 0.6572], ["Fe", "4i", 0.4166, 0, 0.2521], ["In", "2a", 0, 0, 0]], "relaxed_in": "r²SCAN", "starting_structure": "a guess, made by putting other elements into a structure that a learned potential had relaxed, and scaling its cell"}, "values": {"magnetic_order": "antiferromagnetic", "kind_of_order_is_decided_in_this_method": false, "net_moment_μB_per_formula_unit": 0.0, "site_moments_μB": {"Sc": [0.21, -0.21], "Fe": [2.61, -2.61]}, "list_of_orders": [{"order": "the ground state's order (spins opposed in none of the Fe–Fe pairs at 2.36 Å, 1/3 at 3.59 Å, none at 4.61 Å, all at 4.65 Å and all at 5.89 Å)", "energy_meV_per_magnetic_atom": -11.7}, {"order": "spins opposed in none of the Fe–Fe pairs at 2.36 Å, 1/3 at 3.59 Å, all at 4.61 Å, half at 4.65 Å and all at 5.89 Å", "energy_meV_per_magnetic_atom": -5.8}, {"order": "parallel spins, with some smaller moments reversed", "energy_meV_per_magnetic_atom": 0}, {"order": "spins opposed in none of the Fe–Fe pairs at 2.36 Å, 2/3 at 3.59 Å, all at 4.61 Å, half at 4.65 Å and none at 5.89 Å", "energy_meV_per_magnetic_atom": 10.3}, {"order": "spins opposed in all of the Fe–Fe pairs at 2.36 Å, 1/3 at 3.59 Å, all at 4.61 Å, half at 4.65 Å and all at 5.89 Å", "energy_meV_per_magnetic_atom": 253}]}, "ground_state": {"method": "r²SCAN", "program": "dft", "energy_above_hull_meV_per_atom": 213}, "notes_on_the_results": {"notes": ["By their coarse meshes of k-points, the list's energies can be several meV off.", "The crystal's structure is within 0.1 Å of space group R-3m.", "The crystal's relaxation began in space group Immm with 5 atoms in the primitive cell, and didn't keep that symmetry.", "Another structure of this formula, one built by analogy with a form of Sc₂Ni₂In, in space group P4/mbm, lies 58 meV per atom below the crystal.", "The magnetic order is undecided, since the lowest states are too close to rank with confidence. One of them has a net moment of 4.4 μB per formula unit, and the values are for another. Spins are parallel out to 2.36 Å, and opposed in 1/3 of the Fe–Fe pairs at 3.59 Å and in none at 4.61 Å.", "This is the lowest state found from 42 collinear starts. The list's distances and energies, per Fe, are from rougher runs with fewer k-points, on one structure close to the final one. With the two compared states relaxed and with the full k-points, this state lies 1.0 meV per Fe below parallel spins. The list leaves out further states, from +14.4 up.", "Parallel spins gain 117 meV per Fe by a distortion that changes the crystal's symmetry, to which an opposed order led, and the comparison allows for that."]}}